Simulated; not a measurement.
{"formula": "Hf5Mn4Zn", "space_group": "P4/mmm", "property": "magnetic moments under pressure", "method": {"name": "r²SCAN, from cells of slightly less and more volume with the shape and atoms relaxed, at 0 K", "program": "dft", "known_error": "In our tests of r²SCAN on three strongly magnetic metals, the net moment's fall with pressure was within 12% of the measured one in two of them, but three times too small in YFe₂, and in 29 crystals whose d ln m/d ln V was 1 or more, another meta-GGA found no magnetic order in half, and typically differed by a factor of two in the rest."}, "notes": ["The values leave out spin–orbit coupling.", "The remaining notes are on the crystal's structure and ground state.", "r²SCAN can give a metal moments that are too large, or that the real one lacks, and can choose the wrong order.", "r²SCAN's large moments on Mn made several metals' volumes over 5% too large in our tests."], "caution": "The crystal's structure or ground state is in some doubt; see the notes after the results.", "values": {"log_moment_slope_with_log_volume": 1.17, "hydrostatic_bulk_modulus_GPa": 113}, "structure": {"cell": {"a": 3.19, "c": 16.803}, "sites": [["Hf", "1a", 0, 0, 0], ["Hf", "2g", 0, 0, 0.2147], ["Hf", "2g", 0, 0, 0.3951], ["Mn", "2h", 0.5, 0.5, 0.1083], ["Mn", "2h", 0.5, 0.5, 0.3064], ["Zn", "1d", 0.5, 0.5, 0.5]], "relaxed_in": "r²SCAN", "starting_structure": "a calculated one from the Alexandria database"}, "ground_state": {"method": "r²SCAN", "program": "dft", "energy_above_hull_meV_per_atom": 111, "magnetic_order": "ferromagnetic", "kind_of_order_is_decided_in_this_method": false}, "notes_on_the_results": {"notes": ["With 2% less and more volume (steps of 0.02 in ln V), and the shape and atoms relaxed, in the same magnetic order, the pressure changes by +2.31 and −2.22 GPa, which is a bulk modulus of 113 GPa. Each 1% of volume changes a by 0.26% and c by 0.47%.", "The integral of the spin density's size, which is 0.94 μB per atom, changes by −2.55% when squeezed and by +2.12% when stretched, so d ln m/d ln V is 1.17. The net moment changes by −0.256 and +0.189 μB per formula unit.", "The remaining notes are on the crystal's structure and ground state.", "The magnetic order is undecided, since the lowest states are too close to rank with confidence."]}, "run_times": {"this_property": ["r²SCAN relaxation in a fixed cell, 7 runs (10 atoms, 484 k-points, spin-polarised): from 16 s (3 steps) to 84 s (4 steps) on 16 vCPUs, summing to 6.0 min."]}}